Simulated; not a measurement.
{"formula": "Ag3NbS4", "space_group": "P-43m", "property": "point defect", "of": {"defect": "N on S's site"}, "method": {"name": "HSE06 supercell at one k-point, with the atoms held where r²SCAN+rVV10 left them after a search in PBEsol, and corrected for its size", "program": "VASP 6.6.1, with our DFT code for the band gap and the permittivities, and pydefect 0.10.1 for the correction"}, "notes": ["Charges from +1 to −1 were calculated, in a supercell of 48 atoms whose images lie 10.4 Å apart. There, at one mean-value k-point, away from Γ, VASP relaxed nine defect structures with PBEsol, and then, with r²SCAN+rVV10, the best at each charge that the defect held. A relaxation stops, often at its first step in the second functional, once it is predicted to gain under 4 meV more in the first or 8 meV in the second, and that gain is counted. One that runs out of steps may have up to 50 meV left. The size correction (after Kumagai and Oba) uses a static permittivity of 5.2.", "Only the nearest neighbours are listed, so longer bonds may be left out.", "The remaining notes are on the crystal's structure and ground state.", "r²SCAN+rVV10 puts Cu's and Ag's filled d levels too high, so such a compound's gap is typically 0.6 to 1.1 eV too narrow, and can close."], "caution": "Some of these results are doubtful; see the notes after them.", "values": {"host_band_gap_eV": 2.56, "stable_charges": [0, -1], "transition_levels": [{"charges": "0/-1", "above_valence_band_eV": null, "below_conduction_band_eV": null}]}, "structure": {"cell": {"a": 5.988}, "sites": [["Ag", "3c", 0, 0.5, 0.5], ["Nb", "1b", 0.5, 0.5, 0.5], ["S", "4e", 0.2741, 0.2741, 0.2741]], "relaxed_in": "r²SCAN+rVV10", "starting_structure": "a calculated one, made by putting other elements into a structure from the Materials Project or the Crystallography Open Database and relaxing it with the learned potential PET-OMat"}, "ground_state": {"method": "r²SCAN+rVV10", "program": "our DFT code", "energy_above_hull_meV_per_atom": 41, "magnetic_order": "none"}, "notes_on_the_results": {"notes": ["VASP then ran HSE06 on three of the defect's structures and on the perfect cell, with the atoms held. Those are the states that were stable in r²SCAN or might become so, and the hybrid hasn't tested any other charge. The valence-band top is the perfect cell's highest level, moved by r²SCAN's step from its k-point to the true top, and the gap of 2.6 eV is HSE06's by our DFT code.", "A carrier that is widely spread in r²SCAN isn't shown to be localised in the hybrid. In so small a cell its exchange with itself and the size correction then make its level too deep, so that isn't settled. In our tests such acceptors came out 0.15 to 0.35 eV deeper than measured.", "As the Fermi level rises through the gap, the defect's charge goes from 0 to −1. (0/−1) isn't settled, and came out 0.66 eV above the valence-band top and 1.90 eV below the conduction-band bottom. No positive state was found to be stable in the gap (though the crossing (+1/0) lies only 0.05 eV inside the valence band).", "Counting from the valence-band top, the study from r²SCAN+rVV10's energies, in the same gap, has (+1/0) at 0.23 eV; (0/−1) at 0.44 eV. Not all of that study's levels are settled.", "At a charge of −1, it has 1 Nb at 1.86 Å and 3 Ag at 2.28 Å, where S had 1 Nb at 2.34 Å and 3 Ag at 2.52 Å, and lies 0.5 Å off the site. At a charge of 0, with one unpaired electron and 52% of the atoms' spin on one N, two S and one Ag, it has 1 Nb at 1.88 Å and 3 Ag at 2.25 Å, where S had 1 Nb at 2.34 Å and 3 Ag at 2.52 Å, and lies 0.5 Å off the site.", "At a charge of −1, HSE06 leaves a force of 1.0 eV/Å, net of any in the perfect cell, on an atom, so that state might gain up to some tenths of an eV by relaxing.", "HSE06 often makes so wide a gap too narrow, by a few tenths of an eV or, in the widest, by over 2 eV, so levels may lie further from one edge or both than is given, and one just inside the true gap may be missed."], "on_the_method": {"known_error": "Only two deep acceptors' levels were checked, which were 0.06 and 0.13 eV deeper than measured."}}, "run_times": {"this_property": ["Our DFT code, r²SCAN single point, 2 runs (8 atoms): 8 s (54 k-points) and 12 s (256 k-points) on 4 vCPUs (AMD EPYC).", "Our DFT code, r²SCAN single point with band energies, 2 runs (8 atoms, 54 k-points): 11 s (bands at 19 k-points) and 13 s (bands at 13 k-points) on 4 vCPUs (AMD EPYC).", "Our DFT code, HSE06 single point with band energies (8 atoms, 54 k-points, bands at 2 k-points): 43 s on 16 vCPUs (AMD EPYC).", "Our DFT code, r²SCAN single point with band energies (8 atoms, 5×5×5 k-mesh, bands at 4 k-points): 6 s on 4 vCPUs (Intel Xeon).", "Our DFT code, r²SCAN DFPT Γ-point phonons, permittivity and Born charges with their ground state (8 atoms, 5×5×5 k-mesh, further k-points of its own for the field's response): 26 s on 16 vCPUs (AMD EPYC).", "pydefect, finite-size charge corrections, 14 runs: 2 to 4 s each on 4 vCPUs (AMD EPYC), summing to 35 s.", "Its runs, timed or not, include those on the perfect crystal, and the semilocal search for the defect's structures."]}}